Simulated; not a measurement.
{"material": "I4/mcm W₅Si₃(101) on P6₃/mmc Ti₂AlC(0001)", "family": "joints between two conductors", "design": {"substrate": "Ti2AlC", "film": "W5Si3", "fit": 1}, "method": "One abrupt interface between two stoichiometric slabs in vacuum, at 0 K, with the film strained to the substrate. Indices are on the axes of each space group's standard setting. Each crystal was relaxed beforehand in r²SCAN+rVV10 in VASP. The learned potential PET-MAD ranked its faces and endings, and with D3 chose the arrangement, and but for magnetic metals and some other magnets set the film's thinning and inner displacements and each slab's far face, which DFT holds as they are. r²SCAN+rVV10 in our DFT code (PAW, 480 eV, dipole correction) relaxed up to 6 Å on each side of the interface, and the same atoms of each slab alone, for up to three pairs of endings. The values are those of the pair with the highest work of separation less the cost of its two cuts, which is the potential's less what the bare slabs gain in DFT.", "check_against_measurements": {"summary": "The works were compared with published values for 30 pairs. The 6 pairs of solid elements, whose values rest on estimated surface energies, were 0.27 J/m² off (root mean square), but the 24 of a metal on a carbide, nitride or boride, mostly measured as liquid drops and then raised by 28% (the median by which the solid metals' calculated surface energies exceed their liquids' measured surface tensions), were 1.3 J/m² too high on average, and their differences hardly beat predicting none (1.15 against 1.26 J/m²). The work functions of 41 faces, nearly all of elements, were 0.31 eV off, and 0.11 eV too low on average. Works between other compounds, and the distance, are unchecked. About a fifth of the library was added after this comparison: most of its magnets, ordered alloys and semimetals, every crystal of over 24 atoms, and those with Pr, Nd or a noble gas.", "properties": {"work of separation": {"bar": "missed, with an error in a change of 1.18 J/m², against a bar of 0.45 and 1.44 for predicting no change", "least_change_taken_as_resolved": "1.45 J/m²"}, "contact potential": {"bar": "missed, with an error in a change of 0.41 eV, against a bar of 0.30 and 0.82 for predicting no change", "least_change_taken_as_resolved": "0.45 eV"}}}, "warnings": ["Nothing tests how far the two crystals would react in time, or whether this interface could be grown. Other faces, endings or oxygen contents can give very different values."], "substrate": {"formula": "Ti2AlC", "space_group": "P6_3/mmc", "lattice_lengths_A": [3.052, 3.052, 13.682], "face": "(0001)", "cells_in_the_ending": 1, "outer_planes_before_relaxing": "Ti, C at 1.1 Å, Ti at 2.3 Å", "on_the_relaxed_bare_face": "each element's outermost atom lies at a depth of 0.0 Å for Ti, 1.1 Å for C and 4.6 Å for Al", "bare_work_function_eV": 4.82}, "film": {"formula": "W5Si3", "space_group": "I4/mcm", "lattice_lengths_A": [9.595, 9.595, 4.925], "face": "(101)", "cells_in_the_ending": 1, "outer_planes_before_relaxing": "W, WSi at 0.5 Å, W₂Si at 0.8 Å, Si at 1.1 Å", "on_the_relaxed_bare_face": "each element's outermost atom lies at a depth of 0.0 Å for W and 0.0 Å for Si", "note": "The lattice lengths are the unstrained crystal's, and the bare levels the strained film's.", "bare_work_function_eV": 4.82}, "fit": "2 cells of W₅Si₃(101) on 12 of Ti₂AlC(0001), with [010] along [1-210], in 96.8 Å² and 192 atoms; the film is strained by −2.0% and −4.6% in the plane and +3.4% along its normal", "values": {"work_of_separation_J_per_m2": 4.63, "shortest_distance_across_A": 2.47, "contact_potential_eV": 0.0}, "standard_errors": {}, "definitions": {"work_of_separation_J_per_m2": "The energy to part the interface into two relaxed slabs, with the film still strained.", "shortest_distance_across_A": "The shortest distance between an atom of the substrate and one of the film.", "contact_potential_eV": "The film's work function less the substrate's, on the bare faces that join."}, "search": ["the learned potential PET-MAD, with D3's dispersion, relaxed 96 placings of 6 pairs of endings, and has a work of separation of 5.00 J/m² for this one", "Ti₂AlC ends, before relaxing and in one cell of its face, in Ti, C at 1.1 Å, Ti at 2.3 Å", "W₅Si₃ ends, before relaxing and in one cell of its face, in W, WSi at 0.5 Å, W₂Si at 0.8 Å, Si at 1.1 Å"], "other_endings": ["in the same DFT with W₅Si₃ ending in WSi, W₂Si at 0.4 Å, Si at 0.7 Å, W at 1.1 Å, which ranks 0.19 J/m² behind: contact potential −0.12 eV and work of separation 4.74 J/m², with a bare work function of 4.70 eV for W₅Si₃ and Si–Ti nearest across (its joined cell's furthest atom, of Si, moved 0.50 Å)", "in the same DFT with W₅Si₃ ending in W, W at 0.7 Å, WSi at 1.2 Å, W₂Si at 1.5 Å, which ranks 0.63 J/m² behind: contact potential −0.27 eV and work of separation 4.34 J/m², with a bare work function of 4.56 eV for W₅Si₃ and Si–Ti nearest across (its joined cell's furthest atom, of Si, moved 0.91 Å; less sure, for a rearranged bare slab)"], "bonding": "shortest distance across 2.47 Å (W–Ti, the film's atom first); contacts within 1.17 times their covalent radii and 0.7 Å of both atoms' shortest: W–Ti 23.8 per nm² at 2.47–3.56 Å, Si–Ti 13.4 per nm² at 2.52–3.16 Å", "structure": {"cell_A": [[-4.578, -7.929, 0.0], [9.156, -5.286, 0.0], [0.0, 0.0, 40.32]], "symbols": "Al Ti C Ti Al Ti C Ti Al Ti C Ti Al Ti C Ti Al Ti C Ti Al Ti C Ti Al Ti C Ti Al Ti C Ti Al Ti C Ti Al Ti C Ti Al Ti C Ti Al Ti C Ti Al Ti C Ti Al Ti C Ti Al Ti C Ti Al Ti C Ti Al Ti C Ti Al Ti C Ti Al Ti C Ti Al Ti C Ti Al Ti C Ti Al Ti C Ti Al Ti C Ti Al Ti C Ti W Si W W Si W Si W W Si W W Si W Si W W Si W W Si W Si W W Si W W Si W Si W W Si W W Si W Si W W Si W W Si W Si W W Si W W Si W Si W W Si W W Si W Si W W Si W W Si W Si W W Si W W Si W Si W W Si W W Si W Si W W Si W W Si W Si W", "substrate_atoms": 96, "positions_from_the_learned_potential_A": [[-1.52, -6.17, 7.39], [0.0, -7.05, 9.63], [-1.52, -7.93, 10.79], [-1.52, -6.17, 11.93], [-0.0, -7.05, 14.18], [-1.51, -6.17, 16.52], [-1.5, -7.93, 17.67], [0.09, -7.04, 18.9], [6.11, -8.81, 7.39], [-1.52, -4.41, 9.63], [-3.05, -5.29, 10.79], [6.1, -8.81, 11.93], [-1.53, -4.41, 14.18], [6.09, -8.84, 16.47], [6.09, -10.56, 17.64], [-1.54, -4.34, 18.78], [3.06, -8.81, 7.39], [4.58, -9.69, 9.63], [3.05, -10.57, 10.79], [3.05, -8.81, 11.93], [4.58, -9.69, 14.18], [3.05, -8.83, 16.45], [3.05, -10.58, 17.6], [4.5, -9.68, 18.99], [1.53, -6.17, 7.39], [3.05, -7.05, 9.63], [1.53, -7.93, 10.79], [1.53, -6.17, 11.93], [3.05, -7.05, 14.18], [1.5, -6.16, 16.46], [1.5, -7.93, 17.55], [3.03, -7.05, 18.65], [0.01, -3.53, 7.39], [1.53, -4.41, 9.63], [0.0, -5.29, 10.79], [0.0, -3.52, 11.93], [1.53, -4.41, 14.18], [0.01, -3.56, 16.43], [0.01, -5.28, 17.64], [1.51, -4.38, 18.82], [7.64, -6.17, 7.39], [0.0, -1.76, 9.63], [-1.52, -2.64, 10.79], [7.63, -6.17, 11.93], [-0.0, -1.76, 14.18], [7.63, -6.16, 16.38], [-1.51, -2.63, 17.52], [0.04, -1.7, 18.52], [4.58, -6.17, 7.39], [6.11, -7.05, 9.63], [4.58, -7.93, 10.79], [4.58, -6.17, 11.93], [6.1, -7.05, 14.18], [4.57, -6.19, 16.42], [4.58, -7.96, 17.58], [6.13, -7.09, 18.7], [3.06, -3.53, 7.39], [4.58, -4.41, 9.63], [3.05, -5.29, 10.79], [3.05, -3.52, 11.93], [4.58, -4.41, 14.18], [3.05, -3.54, 16.44], [3.05, -5.28, 17.56], [4.63, -4.5, 18.73], [-3.05, -8.81, 7.39], [-1.52, -9.69, 9.63], [1.53, -2.64, 10.79], [-3.05, -8.81, 11.93], [-1.53, -9.69, 14.18], [-3.0, -8.79, 16.42], [1.56, -2.65, 17.56], [3.05, -1.78, 18.79], [4.58, -11.46, 7.39], [-3.05, -7.05, 9.63], [0.0, -0.0, 10.79], [4.58, -11.45, 11.93], [-3.05, -7.05, 14.18], [4.59, -11.41, 16.45], [4.59, -13.17, 17.49], [-3.09, -7.04, 18.75], [1.53, -11.46, 7.39], [3.05, -12.33, 9.63], [6.11, -5.29, 10.79], [1.53, -11.45, 11.93], [3.05, -12.33, 14.18], [6.1, -3.53, 16.43], [6.11, -5.32, 17.53], [7.61, -4.43, 18.71], [0.01, -8.81, 7.39], [1.53, -9.69, 9.63], [4.58, -2.64, 10.79], [0.0, -8.81, 11.93], [1.53, -9.69, 14.18], [-0.02, -8.81, 16.47], [4.55, -2.69, 17.59], [1.48, -9.73, 18.68], [3.99, -10.43, 32.93], [-0.24, -8.42, 32.79], [8.36, -5.25, 32.46], [1.96, -1.18, 32.56], [1.82, -11.61, 32.85], [4.07, -2.99, 32.12], [3.68, -5.39, 32.81], [1.92, -9.21, 31.74], [5.58, -5.39, 31.09], [4.2, -9.28, 30.52], [3.44, -11.57, 30.43], [-3.53, -8.24, 30.36], [1.04, -10.97, 30.19], [-0.73, -9.13, 30.08], [7.73, -6.01, 29.91], [3.54, -4.19, 29.42], [2.13, -9.2, 28.82], [4.84, -6.07, 28.45], [6.42, -4.26, 28.13], [4.66, -13.03, 28.04], [0.09, -10.39, 28.0], [2.23, -1.83, 27.89], [3.74, -10.72, 27.62], [0.06, -8.02, 27.24], [3.72, -4.28, 26.55], [2.33, -8.19, 26.16], [1.56, -10.48, 25.88], [3.7, -12.48, 25.75], [-0.86, -9.83, 25.76], [4.24, -6.73, 25.65], [5.82, -4.92, 25.34], [3.94, -9.71, 24.99], [0.26, -8.12, 24.29], [2.91, -4.96, 23.85], [4.52, -3.16, 23.65], [2.73, -12.05, 23.39], [-1.81, -9.3, 23.53], [2.65, -7.35, 23.39], [1.91, -9.69, 23.23], [5.04, -5.63, 22.76], [4.2, -9.76, 22.11], [6.79, -5.69, 20.89], [-0.35, -9.34, 21.42], [1.84, -11.17, 21.07], [-2.71, -8.66, 20.97], [4.48, -12.35, 21.2], [3.96, -3.86, 21.12], [2.17, -8.51, 20.91], [1.7, -3.82, 32.93], [6.63, -7.1, 32.79], [1.49, -6.57, 32.46], [4.25, -7.79, 32.56], [-0.46, -5.0, 32.85], [6.36, -9.6, 32.12], [-3.18, -6.71, 32.81], [-0.37, -2.6, 31.74], [-1.29, -6.71, 31.09], [1.91, -2.67, 30.52], [1.15, -4.96, 30.43], [3.33, -6.92, 30.36], [-1.25, -4.36, 30.19], [6.14, -7.81, 30.08], [0.86, -7.33, 29.91], [5.83, -10.8, 29.42], [-0.16, -2.59, 28.82], [-2.03, -7.39, 28.45], [-0.45, -5.58, 28.13], [2.37, -6.43, 28.04], [6.95, -9.07, 28.0], [4.52, -8.44, 27.89], [1.45, -4.11, 27.62], [6.93, -6.7, 27.24], [-3.15, -5.6, 26.55], [0.04, -1.58, 26.16], [-0.72, -3.87, 25.92], [1.43, -5.89, 25.77], [6.0, -8.52, 25.78], [-2.62, -8.04, 25.65], [-1.03, -6.25, 25.37], [1.66, -3.09, 25.01], [7.12, -6.81, 24.33], [5.15, -11.58, 23.85], [-2.35, -4.53, 23.71], [0.47, -5.32, 23.51], [5.06, -7.97, 23.56], [0.37, -0.76, 23.45], [-0.45, -3.05, 23.23], [-1.88, -6.95, 22.78], [1.81, -3.13, 22.07], [0.34, -7.03, 21.7], [6.48, -8.18, 21.47], [-0.43, -4.71, 21.19], [4.33, -7.25, 20.8], [2.33, -5.72, 21.15], [-2.84, -5.37, 20.91], [-0.35, -1.94, 20.96]], "relaxed_positions_A": [[-1.52, -6.17, 7.39], [0.0, -7.05, 9.63], [-1.52, -7.93, 10.79], [-1.52, -6.17, 11.93], [0.0, -7.05, 14.18], [-1.52, -6.18, 16.53], [-1.51, -7.93, 17.7], [0.09, -7.03, 18.9], [6.11, -8.81, 7.39], [-1.52, -4.41, 9.63], [-3.05, -5.29, 10.79], [6.1, -8.81, 11.93], [-1.53, -4.41, 14.18], [6.08, -8.85, 16.46], [6.08, -10.57, 17.65], [-1.54, -4.34, 18.77], [3.06, -8.81, 7.39], [4.58, -9.69, 9.63], [3.05, -10.57, 10.79], [3.05, -8.81, 11.93], [4.58, -9.69, 14.18], [3.05, -8.83, 16.46], [3.05, -10.58, 17.62], [4.52, -9.69, 18.97], [1.53, -6.17, 7.39], [3.05, -7.05, 9.63], [1.53, -7.93, 10.79], [1.53, -6.17, 11.93], [3.05, -7.05, 14.18], [1.5, -6.16, 16.46], [1.5, -7.94, 17.56], [3.02, -7.05, 18.68], [0.01, -3.53, 7.39], [1.53, -4.41, 9.63], [0.0, -5.29, 10.79], [0.0, -3.52, 11.93], [1.53, -4.41, 14.18], [0.02, -3.56, 16.43], [0.0, -5.28, 17.65], [1.53, -4.4, 18.82], [7.64, -6.17, 7.39], [0.0, -1.76, 9.63], [-1.52, -2.64, 10.79], [7.63, -6.17, 11.93], [0.0, -1.76, 14.18], [7.63, -6.16, 16.38], [-1.53, -2.65, 17.51], [0.02, -1.73, 18.54], [4.58, -6.17, 7.39], [6.11, -7.05, 9.63], [4.58, -7.93, 10.79], [4.58, -6.17, 11.93], [6.1, -7.05, 14.18], [4.57, -6.2, 16.42], [4.58, -7.97, 17.59], [6.13, -7.08, 18.71], [3.06, -3.53, 7.39], [4.58, -4.41, 9.63], [3.05, -5.29, 10.79], [3.05, -3.52, 11.93], [4.58, -4.41, 14.18], [3.05, -3.54, 16.45], [3.05, -5.29, 17.56], [4.63, -4.51, 18.75], [-3.05, -8.81, 7.39], [-1.52, -9.69, 9.63], [1.53, -2.64, 10.79], [-3.05, -8.81, 11.93], [-1.53, -9.69, 14.18], [-3.0, -8.8, 16.44], [1.56, -2.66, 17.59], [3.05, -1.78, 18.83], [4.58, -11.46, 7.39], [-3.05, -7.05, 9.63], [0.0, -0.0, 10.79], [4.58, -11.45, 11.93], [-3.05, -7.05, 14.18], [4.58, -11.41, 16.47], [4.59, -13.17, 17.5], [-3.11, -7.06, 18.77], [1.53, -11.46, 7.39], [3.05, -12.33, 9.63], [6.11, -5.29, 10.79], [1.53, -11.45, 11.93], [3.05, -12.33, 14.18], [6.1, -3.53, 16.44], [6.11, -5.32, 17.53], [7.61, -4.45, 18.74], [0.01, -8.81, 7.39], [1.53, -9.69, 9.63], [4.58, -2.64, 10.79], [0.0, -8.81, 11.93], [1.53, -9.69, 14.18], [-0.03, -8.81, 16.48], [4.55, -2.69, 17.61], [1.48, -9.73, 18.73], [3.98, -10.39, 33.02], [-0.26, -8.38, 32.88], [8.34, -5.21, 32.55], [1.95, -1.14, 32.65], [1.81, -11.57, 32.94], [4.06, -2.95, 32.21], [3.67, -5.35, 32.9], [1.9, -9.17, 31.82], [5.56, -5.35, 31.17], [4.18, -9.24, 30.61], [3.42, -11.53, 30.51], [-3.55, -8.2, 30.45], [1.02, -10.93, 30.28], [-0.74, -9.09, 30.17], [7.71, -5.97, 29.99], [3.52, -4.15, 29.51], [2.12, -9.16, 28.91], [4.83, -6.03, 28.54], [6.4, -4.22, 28.22], [4.65, -12.99, 28.13], [0.07, -10.35, 28.09], [2.22, -1.79, 27.97], [3.72, -10.68, 27.71], [0.05, -7.98, 27.33], [3.71, -4.24, 26.64], [2.32, -8.15, 26.25], [1.56, -10.45, 25.96], [3.69, -12.45, 25.81], [-0.86, -9.8, 25.83], [4.24, -6.7, 25.75], [5.79, -4.87, 25.41], [3.95, -9.67, 25.06], [0.27, -8.09, 24.38], [2.91, -4.93, 23.93], [4.53, -3.14, 23.71], [2.73, -12.02, 23.43], [-1.81, -9.28, 23.58], [2.67, -7.32, 23.47], [1.91, -9.65, 23.26], [5.06, -5.6, 22.85], [4.22, -9.72, 22.14], [6.81, -5.67, 20.94], [-0.32, -9.28, 21.49], [1.87, -11.13, 21.1], [-2.68, -8.63, 21.02], [4.49, -12.31, 21.27], [3.97, -3.8, 21.09], [2.19, -8.47, 20.95], [1.69, -3.78, 33.02], [6.61, -7.06, 32.88], [1.48, -6.53, 32.55], [4.23, -7.75, 32.65], [-0.48, -4.96, 32.94], [6.35, -9.56, 32.21], [-3.2, -6.67, 32.9], [-0.39, -2.56, 31.82], [-1.3, -6.67, 31.17], [1.89, -2.63, 30.61], [1.13, -4.92, 30.51], [3.32, -6.88, 30.45], [-1.27, -4.32, 30.28], [6.12, -7.77, 30.17], [0.84, -7.29, 29.99], [5.81, -10.76, 29.51], [-0.17, -2.55, 28.91], [-2.04, -7.35, 28.54], [-0.46, -5.54, 28.22], [2.36, -6.39, 28.13], [6.94, -9.03, 28.09], [4.51, -8.4, 27.97], [1.44, -4.07, 27.71], [6.91, -6.66, 27.33], [-3.16, -5.56, 26.64], [0.03, -1.54, 26.25], [-0.73, -3.83, 25.99], [1.41, -5.85, 25.83], [5.99, -8.48, 25.85], [-2.61, -8.02, 25.76], [-1.05, -6.2, 25.41], [1.67, -3.06, 25.08], [7.11, -6.75, 24.44], [5.15, -11.54, 23.9], [-2.33, -4.48, 23.78], [0.47, -5.28, 23.54], [5.08, -7.93, 23.6], [0.4, -0.72, 23.53], [-0.47, -2.99, 23.24], [-1.84, -6.93, 22.9], [1.81, -3.11, 22.12], [0.34, -6.97, 21.68], [6.51, -8.2, 21.49], [-0.42, -4.66, 21.19], [4.39, -7.22, 20.79], [2.37, -5.71, 21.22], [-2.8, -5.38, 20.91], [-0.32, -1.86, 20.98]], "largest_force_eV_per_A": 0.049}, "run_times": ["structure search with the learned potential PET-MAD and D3 (192 atoms): 500 s on 16 vCPUs (Intel Xeon).", "r²SCAN+rVV10 relaxation of a slab in our DFT code, 7 runs (96 to 192 atoms): 136 to 521 s each on 16 vCPUs (AMD EPYC).", "r²SCAN+rVV10 single point of a slab in our DFT code, 3 runs (192 atoms): 193 to 291 s each on 60 vCPUs (AMD EPYC, Intel Xeon).", "r²SCAN+rVV10 single point of a slab in our DFT code, 4 runs (96 atoms): 99 to 153 s each on 16 vCPUs (AMD EPYC, Intel Xeon)."]}